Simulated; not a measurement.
{"formula": "V3Fe4Al", "space_group": "Pmmm", "property": "magnetocrystalline anisotropy and orbital moments", "method": {"name": "r²SCAN with spin–orbit coupling, in the projected form, by second variation, summed by tetrahedra", "program": "dft", "known_error": "On 20 ferromagnetic metals in our tests, given their measured structures and orders, it had the measured easy direction for 16 and the anisotropy constant within a factor of two for 10, but another order can reverse its sign. r²SCAN has no unique form for spins that can tilt. On 60 random magnets with small cells, in the DFT code but with smearing, older PAW data and coarser k-meshes, the spin–orbit part in its multicollinear form, which we trust less, differed from the projected form's by a median of 21%, and had the other sign for 6. In the projected form, second variation came within 10% of self-consistent runs for 56 of the 58 of those that had both."}, "notes": ["The anisotropy is for 0 K, and includes the dipolar energy. We haven't tested the orbital moments against measurements.", "The remaining notes are on the crystal's structure and ground state.", "r²SCAN puts the magnetic metals Cr, Fe and Co too low in energy beside many of their compounds, so one that has been made can seem unstable, most of all where that element is among its competing phases.", "r²SCAN can give a metal moments that are too large, or that the real one lacks, and can choose the wrong order."], "caution": "Some of these results are doubtful; see the notes after them.", "values": {"anisotropy_constant_MJ_per_m3": 0.05, "anisotropy_energy_meV_per_magnetic_atom": 0.0045, "easy_axis": "c", "hard_axis": "a", "direction_is_clear_of_the_k_point_error": false, "spin_magnetisation_T": 0.44, "orbital_moments_μB": {"spins along c": {"V1": -0.026, "V2": -0.022, "Fe1": 0.049, "Fe2": 0.065, "Fe3": 0.052}, "spins along b": {"V1": -0.019, "V2": -0.024, "Fe1": 0.049, "Fe2": 0.054, "Fe3": 0.054}}}, "structure": {"cell": {"a": 2.934, "b": 4.148, "c": 8.233}, "sites": [["V", "1a", 0, 0, 0], ["V", "2r", 0, 0.5, 0.2548], ["Fe", "1f", 0.5, 0.5, 0], ["Fe", "1h", 0.5, 0.5, 0.5], ["Fe", "2s", 0.5, 0, 0.2426], ["Al", "1c", 0, 0, 0.5]], "relaxed_in": "r²SCAN", "starting_structure": "a calculated one from the Alexandria database"}, "ground_state": {"method": "r²SCAN", "program": "dft", "energy_above_hull_meV_per_atom": 93, "magnetic_order": "ferrimagnetic", "kind_of_order_is_decided_in_this_method": false}, "notes_on_the_results": {"notes": ["In the calculated order, spins are opposed in all of the Fe3–V1 pairs at 2.48 Å and in all of the Fe2–V2 pairs at 2.50 Å. An element's sites are numbered as they come in the structure. The real crystal's pattern can be another.", "Spin–orbit coupling is added to the collinear state by second variation. In r²SCAN the spin moments within atomic spheres are V1 −1.21, V2 −1.40, Fe1 2.42, Fe2 2.20, Fe3 2.21, Al −0.06 μB. The magnetic atoms are taken to be those of V1, V2, Fe1, Fe2 and Fe3.", "The easiest direction comes out as c. Spins along b cost 0.0045 meV per magnetic atom more, and along a, the hardest, 0.0323. The barrier between the first two is K = 0.050 MJ/m³, to within about 0.031 from the k-points and how they are summed. K is too near its error, so which direction is easier isn't settled.", "In meV per magnetic atom, the energy along b less that along c is made of +0.0002 from spin–orbit coupling in second variation with smearing, +0.0056 from removing the smearing and −0.0013 from the dipolar fields between the atoms (without a sample's shape). Half the change in each element's spin–orbit energy is V −0.0005, Fe +0.0014, Al +0.0000. That splits what two elements cause together equally between them, and would add up to the first part if second order were exact. Here the shares add up to +0.0009, which is far from it, so they are at best a rough guide to which element causes the anisotropy.", "Orbital moments are means over a site's atoms, projected on orthogonalised (Löwdin) atomic orbitals, in second variation, and positive where parallel to the atom's spin.", "The anisotropy field 2|K|/M would be 0.286 T and the hardness 0.57, but no field, magnetic hardness or energy product is given as a value, since K's sign isn't settled.", "The elements' parts add up to far more than the first part, as second order isn't enough, so second variation may be far off a self-consistent result.", "The dipolar part is summed over the spin density of the run without spin–orbit coupling. It leaves out each atom's field on itself, taking an atom to be all the points that lie nearest to it.", "In its projected form, r²SCAN sees the spin density only along the direction that is being tested, so a tilt of the spins away from that direction has no exchange field.", "The finest k-mesh has 3,888 points. The directions' energies are summed on it by tetrahedra, which have no smearing but converge more slowly with the k-mesh. The density, the spin and orbital moments and the elements' shares have a Gaussian smearing of 0.1 eV. The PAW data and the cutoff, of 561 eV, are the defaults of the DFT code.", "The remaining notes are on the crystal's structure and ground state.", "The magnetic order is undecided, since the lowest states are too close to rank with confidence."]}, "run_times": {"this_property": ["r²SCAN single point (8 atoms, 486 k-points, spin-polarised): 60 s on 4 vCPUs (Intel Xeon).", "NumPy and SciPy, dipolar sum over the spin density: 5 s on 4 vCPUs (Intel Xeon).", "r²SCAN single point with force-theorem magnetic anisotropy, continued from the converged state (8 atoms, 486 k-points, 3,888-point k-mesh for the non-self-consistent bands, spin-polarised): 8.9 min on 4 vCPUs (Intel Xeon).", "Together these used 40 vCPU-minutes."]}}